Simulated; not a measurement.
{"formula": "ZrCl2", "space_group": "R3m", "property": "quasiparticle band gap", "method": {"name": "G₀W₀ from r²SCAN, without phonons or spin–orbit coupling, but for the values that name the coupling", "program": "dft", "known_error": "We have no test on such halides, and in our tests on 47 oxides of early transition metals G₀W₀ from r²SCAN was 0.3 eV wider than the measured band gaps on average, and 1.2 above the edges of absorption."}, "notes": ["For the gap with spin–orbit coupling, each band edge is moved as the coupling moves it in r²SCAN.", "Excitons absorb light below this gap: in our calculations on halides by 0.1 eV in a network with a narrow gap, as in PbI₂, and by 0.5 to 2.3 eV where the gap is wide or the complexes are separate, as in NaCl, LiF and Cs₂TiBr₆.", "The DFT code gives the quasiparticle levels, and our own scripts extrapolate them in plane waves and k-points and interpolate them onto a denser mesh of k-points.", "Coordinates of k are in the reciprocal axes of the conventional cell."], "caution": "The crystal's structure or ground state is in some doubt; see the notes after the results.", "structure": {"cell": {"a": 3.389, "c": 19.378}, "sites": [["Zr", "3a", 0, 0, 0], ["Cl", "3a", 0, 0, 0.245], ["Cl", "3a", 0, 0, 0.4217]], "relaxed_in": "r²SCAN+rVV10", "starting_structure": "a measured one from the Crystallography Open Database"}, "values": {"band_gap_eV": 1.53, "gap_type": "indirect", "valence_top_at": "near k = (0.34, 0.34, 0.14)", "conduction_bottom_at": "near k = (0.13, 0.12, 0)", "least_direct_gap_eV": 2.07, "least_direct_gap_at": "zone-boundary point k = (0, 0, 1.5)", "numerical_error_eV": 0.06, "quasiparticle_weight_at_valence_top": 0.74, "quasiparticle_weight_at_conduction_bottom": 0.74, "gap_between_the_same_states_in_r²SCAN_eV": 1.02, "gap_between_the_same_states_with_bare_exchange_eV": 5.7, "band_gap_with_spin_orbit_eV": 1.5, "least_direct_gap_with_spin_orbit_eV": 2.03}, "ground_state": {"method": "r²SCAN+rVV10", "program": "dft", "energy_above_hull_meV_per_atom": 0, "band_gap_eV": 1.02, "magnetic_order": "none"}, "notes_on_the_results": {"notes": ["G₀W₀ starts from r²SCAN without rVV10, whose gap on this structure is 1.02 eV.", "On 256 k-points, with the screening and the empty bands cut off at 100 eV, G₀W₀'s gap is an unconverged 1.55 eV. Extrapolating the mesh, from 128 and 256 points, changes that by 0.00 eV. Extrapolating the basis, by runs with harder PAW files and cutoffs of up to 400 eV on a coarser mesh, and by a remainder that is fitted to higher cutoffs in small cells, changes it by −0.03 eV. The numerical error is about ±0.06 eV, mostly from the basis.", "The remaining notes are on the crystal's structure and ground state.", "Learned potentials relaxed some other structures of this formula and put them higher, and DFT didn't calculate them, so one may still be lower."]}, "run_times": {"this_property": ["G₀W₀@r²SCAN quasiparticle energies with their ground state, 6 runs (3 atoms): from 7 s (16 k-points, 159 bands, 100 eV screening cutoff) to 66 s (16 k-points, 1,180 bands, 400 eV screening cutoff) on 4 vCPUs (Intel Xeon), summing to 2.7 min.", "r²SCAN+rVV10 single point with band energies, 2 runs (3 atoms, 196 k-points): 6 s (bands at 3 k-points) and 10 s (bands at 27 k-points) on 4 vCPUs (Intel Xeon).", "r²SCAN single point, 2 runs (3 atoms): 4 s (196 k-points) and 6 s (722 k-points) on 4 vCPUs (AMD EPYC).", "r²SCAN single point with band energies, 3 runs (3 atoms, 196 k-points): from 5 s (bands at 40 k-points) to 6 s (bands at 100 k-points) on 4 vCPUs (AMD EPYC), summing to 16 s.", "r²SCAN+SOC single point with band energies (3 atoms, 196 k-points, with a search for the band edges over many further k-points): 16 s on 4 vCPUs (Intel Xeon).", "r²SCAN single point with band energies (3 atoms, 196 k-points, bands at 4 k-points): 6 s on 4 vCPUs (Intel Xeon).", "Together these used 15 vCPU-minutes."]}}